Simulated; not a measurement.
{"formula": "KPrSiS4", "space_group": "P2_1", "property": "band gap", "method": {"name": "HSE06, without phonons or spin–orbit coupling", "program": "our DFT code", "known_error": "In our tests on six semiconductors with 4f electrons in the core, HSE06's gap was narrower than the measured one, mostly an edge of absorption, by 0.35 eV on average and by up to 0.6."}, "notes": ["HSE06's band edges were sought on its k-mesh, at points where the ground state's bands lie at or near their edges, and where its own levels pointed to a narrower gap. So a place that symmetry doesn't fix is usually taken from those bands, and is only rough.", "Real 4f levels can lie within the gap, and absorb light below it.", "Coordinates of k are in the reciprocal axes of the conventional cell.", "The remaining notes are on the crystal's structure and ground state.", "Pr is calculated as trivalent, with its 4f electrons held in the core, so their moment and levels are left out. Its PAW file is pslibrary's, regenerated with an added f projector that was set by agreement with VASP."], "values": {"band_gap_eV": 3.55, "gap_type": "indirect", "valence_top_at": "Γ", "conduction_bottom_at": "zone-boundary point k = (0.5, 0, 0)", "least_direct_gap_eV": 3.61, "least_direct_gap_at": "near k = (0.42, 0, −0.08)"}, "structure": {"cell": {"a": 6.523, "b": 6.617, "c": 8.574, "beta": 107.72}, "sites": [["K", "2a", 0.2223, 0, 0.4324], ["Pr", "2a", 0.2706, 0.0132, 0.9487], ["Si", "2a", 0.2864, 0.4885, 0.1879], ["S", "2a", 0.0917, 0.4878, 0.3423], ["S", "2a", 0.1018, 0.456, 0.9367], ["S", "2a", 0.4834, 0.7506, 0.2221], ["S", "2a", 0.4847, 0.75, 0.7655]], "relaxed_in": "r²SCAN+rVV10", "starting_structure": "a calculated one from the Open Quantum Materials Database"}, "ground_state": {"method": "r²SCAN+rVV10", "program": "our DFT code", "energy_above_hull_meV_per_atom": 0, "band_gap_eV": 2.94, "magnetic_order_without_4f_moments": "none"}, "run_times": {"this_property": ["Our DFT code, HSE06 single point with band energies (14 atoms, 24 k-points, bands at 6 k-points): 2.2 min on 16 vCPUs (AMD EPYC)."]}}